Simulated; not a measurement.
{"formula": "Y6PtSe2S3", "space_group": "C2/m", "property": "surface energy and work function", "of": {"face": "(0 0 1)", "terminations": ["Y, with Se at 0.52 Å beneath it as cut", "S, with Y at 0.75 Å and Se at 1.27 Å beneath it as cut"]}, "method": {"name": "r²SCAN on a slab", "program": "dft", "known_error": "In our r²SCAN tests, work functions were 0.2 eV too low on average and up to 0.7 (37 faces of 16 crystals), and five elements' mean surface energies within 21% of measurement; compounds' are untested."}, "notes": ["The surface stress is rough: in our test on one face of a metal, it went from 0.8 to 1.9 N/m with the mesh and the thickness.", "The slab's two sides differ, so its energy and stress are their means, and any pair of numbers is in the order of the terminations.", "The slab is bare and stoichiometric. A learned potential (PET-OMat) chose its cut and starting positions, from which r²SCAN relaxed it, with its middle held. A reconstruction may have been missed, and no other thickness was tried.", "The values leave out spin–orbit coupling."], "values": {"mean_surface_energy_J_per_m2": 1.12, "work_function_eV": [3.42, 3.83], "mean_tensile_surface_stress_averaged_over_directions_N_per_m": 0.3, "outer_atoms_move_out_from_slab_middle_A": [{"Y": -0.21}, {"S": -0.08}]}, "structure": {"cell": {"a": 17.531, "b": 3.951, "c": 8.098, "beta": 103.01}, "sites": [["Y", "4i", 0.1634, 0, 0.5948], ["Y", "4i", 0.1657, 0, 0.0735], ["Y", "4i", 0.4971, 0, 0.2405], ["Pt", "2a", 0, 0, 0], ["Se", "4i", 0.3317, 0, 0.6608], ["S", "2c", 0, 0, 0.5], ["S", "4i", 0.3293, 0, 0.1663]], "relaxed_in": "r²SCAN", "starting_structure": "a calculated one from the Alexandria database", "slab": {"atoms": 24, "thickness_A": 15.8, "surface_cell": {"a": 3.95, "b": 8.99, "gamma": 77.3}}}, "ground_state": {"method": "r²SCAN", "program": "dft", "energy_above_hull_meV_per_atom": 21, "magnetic_order": "none"}, "notes_on_the_results": {"notes": ["The cut breaks 11.5 Y–Se (2.88 Å) and 8.7 Y–S (2.79 to 2.88 Å) bonds per nm², for the two new faces together.", "Another cut of this face gives 1.04 J/m², as the mean of its two sides.", "Another cut of this face gives 1.12 J/m²."]}, "run_times": {"this_property": ["The learned potential PET-OMat, first guess at the structure, which DFT may not use (12 atoms): 9 s on 4 vCPUs (AMD EPYC).", "The learned potential PET-OMat, screening and relaxations of candidate slabs, 3 runs (at most 112 atoms): from 47 s (1 face) to 5.2 min (17 faces) on 16 vCPUs (AMD EPYC), summing to 6.9 min.", "r²SCAN relaxation in a fixed cell, 5 runs (cell with vacuum): from 34 s (24 atoms, 50 k-points, 5 steps) to 6.2 min (48 atoms, 20 k-points, 6 steps) on 16 vCPUs (Intel Xeon), summing to 14 min.", "r²SCAN single point, 9 runs: from 50 s (12 atoms, 784 k-points) to 2.9 min (48 atoms, 56 k-points, cell with vacuum) on 16 vCPUs (Intel Xeon), summing to 14 min.", "Together these used 9.2 vCPU-hours.", "These runs were for 5 cuts of its faces together."]}}